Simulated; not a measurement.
{"formula": "Ge2SiF8", "space_group": "C2/m", "property": "relaxed structure and formation energy", "method": {"name": "r²SCAN+rVV10", "program": "dft", "known_error": "On crystals of molecules or chains in our tests, it missed measured formation enthalpies by 0.07 eV per atom and volumes by 3% on average; but in 131 F-rich crystals, r²SCAN+rVV10, mostly without a U, made every volume smaller than the measured one, by 6% on average. Its competing phases and elements may have used any of our builds. Put on one zero, their energies agreed within 0.13 meV per atom in nine of ten, but about one magnetic run in fifty ended in another state."}, "notes": ["A learned potential took the relaxation's first steps, and DFT finished it. No distortion of lower symmetry was looked for, except any that an order of spins or orbitals brings, so the crystal may be unstable against one.", "The hull is built from a list of measured and predicted phases of these elements, in the same method. Most of those were relaxed by a learned potential and then loosely by DFT, which in a few left the potential's cell as it was.", "A label such as F1 counts that element's sites, in the structure's order.", "The formation energy is relative to diamond Ge, diamond Si and F₂ molecules.", "Our list of phases has no other structure of this formula, so none was compared.", "The gap of a halide in r²SCAN+rVV10 is typically 25 to 35% too narrow, by our tests."], "structure": {"cell": {"a": 9.039, "b": 6.758, "c": 6.202, "beta": 122.6}, "sites": [["Ge", "4i", 0.308, 0, 0.7526], ["Si", "2a", 0, 0, 0], ["F", "4i", 0.0684, 0, 0.7957], ["F", "4i", 0.4239, 0, 0.1121], ["F", "8j", 0.1511, 0.1767, 0.1808]], "relaxed_in": "r²SCAN+rVV10", "before_relaxation": {"source": "a calculated one from the Alexandria database", "space_group": "C2/m", "cell": {"a": 9.572, "b": 6.907, "c": 6.453, "beta": 126.99}, "sites": [["Ge", "4i", 0.2989, 0, 0.7573], ["Si", "2a", 0, 0, 0], ["F", "4i", 0.0661, 0, 0.8073], ["F", "4i", 0.4457, 0, 0.1346], ["F", "8j", 0.1543, 0.1753, 0.1965]]}}, "values": {"formation_energy_eV_per_atom": -2.72, "energy_above_hull_meV_per_atom": 38, "cohesive_energy_eV_per_atom": 4.54, "band_gap_eV": 5.31, "gap_is_direct": false, "least_direct_gap_eV": 5.32, "density_g_per_cm3": 3.39, "volume_Å3_per_atom": 14.51, "magnetic_order": "none", "dimensions_of_bonding": 1, "is_polar": false, "nearest_neighbours_Å": {"Si–F": 1.68, "Ge–F": 1.88}, "neighbours": {"Ge": "5 F at 1.88 to 2.32 Å", "Si": "6 F (2 at 1.68 and 4 at 1.70 Å) [SiF₆ octahedron]", "F1": "1 Si at 1.68 Å and 1 Ge at 2.32 Å (Si–F–Ge 146°)", "F2": "2 Ge at 1.88 and 2.09 Å (105° apart)", "F3": "1 Si at 1.70 Å and 1 Ge at 2.22 Å (Si–F–Ge 144°)"}, "shortest_distances_of_other_pairs_Å": {"Ge–Ge": 3.16, "Ge–Si": 3.73}, "lowest_mixture_of_other_formulas": [{"formula": "Ge3F8", "space_group": "P2_1/c", "share_of_atoms": 0.5, "formation_energy_eV_per_atom": -2.425, "structure_is_from": "the Materials Project"}, {"formula": "SiF4", "space_group": "I-43m", "share_of_atoms": 0.455, "formation_energy_eV_per_atom": -3.401, "structure_is_from": "the Materials Project"}, {"formula": "Ge", "share_of_atoms": 0.045}], "energy_above_that_mixture_meV_per_atom": 38}, "notes_on_the_results": {"notes": ["Through its 5 F, Ge shares an edge with 1 Ge, and corners with 3 Si. Through its 6 F, Si shares corners with 6 Ge.", "The strongest bonds, judged by their lengths, form chains, and the shortest contact between those is Ge–F at 2.32 Å.", "No moments survive from a start with parallel spins.", "The band gap is indirect, from a point near k = (0.61, 0.5, −0.37) to the zone-boundary point k = (0.5, 0.5, −0.5). At their nearest, the two edges' k-points lie 0.22 Å⁻¹ apart. The least direct gap lies at the zone-boundary point k = (0.5, 0.5, −0.5). Here k is in the reciprocal axes of the conventional cell."]}, "run_times": {"relaxation_and_ground_state": ["The learned potential PET-MAD, first guess at the structure, which DFT may not use (11 atoms): 16 s on 4 vCPUs (AMD EPYC).", "r²SCAN+rVV10 single point (11 atoms, 60 k-points, spin-polarised): 12 s on 4 vCPUs (AMD EPYC).", "r²SCAN+rVV10 relaxation, 2 runs (11 atoms): 10 s (60 k-points, 10 steps) and 10 s (240 k-points, 2 steps) on 16 vCPUs (AMD EPYC).", "r²SCAN+rVV10 single point with band energies (11 atoms, 60 k-points, bands at 116 k-points): 6 s on 16 vCPUs (AMD EPYC).", "r²SCAN+rVV10 single point with band energies, 2 runs (11 atoms, 60 k-points): 6 s (bands at 15 k-points) and 10 s (bands at 47 k-points) on 4 vCPUs (AMD EPYC).", "Together these used 9.9 vCPU-minutes."]}}